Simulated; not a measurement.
{"formula": "NaLiPaSe3", "space_group": "P2_1/m", "property": "effective masses", "method": {"name": "r²SCAN+rVV10 without spin–orbit coupling or phonons, as the bare bands' conductivity masses, averaged over each edge's carriers at 300 K", "program": "The DFT code and BoltzTraP2 26.3.1"}, "notes": ["A carrier's mass is the harmonic mean over directions.", "The distance to the next band is the least at one k-point, among the states within 0.1 eV of the edge.", "The masses are averaged over magnetic domains.", "The moments are held in their order, which a real crystal may have lost at 300 K. Another order, even of nearly the same energy, can halve or double a heavy mass.", "Values are capped at 50 mₑ. A heavier mass is only rough, and the interpolation's noise can make it far too light.", "In reality an actinide's 5f bands are much changed by spin–orbit coupling and by correlation, which are left out, so the figures for any edge that is made of them are only a rough guide.", "The remaining notes are on the crystal's structure and ground state.", "Few compounds of Pa have been made, so a missing competing phase is likelier than usual.", "A partly filled 5f shell has several states in r²SCAN, and a calculation can end in one that is up to 0.1 eV per atom above the lowest, with another gap and another ranking of the magnetic orders.", "r²SCAN puts the filled 5f levels of protactinium too high and the empty ones too low, so the real gap may be much wider than r²SCAN's.", "With spin–orbit coupling a gap in r²SCAN+rVV10 is usually too narrow, so it needn't be nearer the real one than the gap without.", "r²SCAN+rVV10 can choose the wrong magnetic order, or give one to a crystal that really has none."], "caution": "Some of these results are doubtful; see the notes after them.", "structure": {"cell": {"a": 7.171, "b": 4.202, "c": 9.856, "beta": 91.41}, "sites": [["Na", "2e", 0.0853, 0.25, 0.179], ["Li", "2e", 0.7895, 0.25, 0.4811], ["Pa", "2e", 0.4061, 0.25, 0.8117], ["Se", "2e", 0.0822, 0.25, 0.6593], ["Se", "2e", 0.4352, 0.25, 0.3383], ["Se", "2e", 0.7303, 0.25, 0.0059]], "relaxed_in": "r²SCAN+rVV10", "starting_structure": "a calculated one from the Alexandria database"}, "values": {"electron_mass_mₑ": 26, "electron_masses_by_direction_mₑ": {"at 5° from a": 15, "along b": 31, "at 5° from the normal to the ab plane": "over 50"}, "electron_density_of_states_mass_mₑ": 12, "effective_density_of_conduction_states_at_300_K_per_cm3": 9.9e+20, "distance_to_the_next_conduction_band_of_its_spin_eV": 0.03, "hole_mass_mₑ": "over 50", "hole_masses_by_direction_mₑ": {"at 4° from c": "over 50", "along b": "over 50", "at 4° from the normal to the bc plane": "over 50"}, "hole_density_of_states_mass_mₑ": 24, "effective_density_of_valence_states_at_300_K_per_cm3": 2.9e+21, "distance_to_the_next_valence_band_of_its_spin_eV": 0.04}, "ground_state": {"method": "r²SCAN+rVV10", "program": "dft", "energy_above_hull_meV_per_atom": 33, "magnetic_order": "antiferromagnetic"}, "notes_on_the_results": {"notes": ["Electrons: 14.8 mₑ at 5° from a, 30.7 along b and 58 at 5° from the normal to the ab plane, with a harmonic mean of 25.6. Their density-of-states mass, with all bands and valleys, is 11.6 mₑ. At the edge's own wavevector, the next band of its spin lies 0.15 eV higher. Among the states within 0.1 eV of the edge, that vertical distance falls to about 0.03 eV.", "Holes: 190 mₑ at 4° from c, 250 along b and 870 at 4° from the normal to the bc plane, with a harmonic mean of 290. Their density-of-states mass, with all bands and valleys, is 23.6 mₑ. At the edge's own wavevector, the next band of its spin lies 0.06 eV lower. Among the states within 0.1 eV of the edge, that vertical distance falls to about 0.04 eV.", "The gap of these bands, 0.69 eV, is well under HSE06's, 2.07, so their edges may be other states than the real ones, or have other shapes.", "The magnetic cell is twice as large as the crystal's primitive cell. That folds the bands, so the next band can be the same one, brought from another wavevector.", "The remaining notes are on the crystal's structure and ground state.", "The crystal's relaxation moved far from the starting structure.", "The ground state's moments on protactinium are the spins alone, without the orbital moments that spin–orbit coupling brings. The real moments on protactinium, and their order, may be quite different, or they may vanish.", "The ground state's band edges weren't searched for again with spin–orbit coupling, so its gap with that may be too wide."], "on_the_method": {"known_error": "We have no test on magnets or on bands as narrow as its electrons' and holes', whose masses depend strongly on the functional, and whose real carriers often hop as small polarons."}}, "run_times": {"this_property": ["r²SCAN+rVV10 single point with band energies, 6 runs (24 atoms, 72 k-points, spin-polarised): from 41 s (bands at 50 k-points) to 5.0 min (bands at 269 k-points) on 16 vCPUs, summing to 16 min.", "BoltzTraP2, band interpolation and Boltzmann transport (24 atoms, 20 bands, 341 irreducible k-points): 6 s on 4 vCPUs (Intel Xeon).", "Together these used 4.3 vCPU-hours."]}}